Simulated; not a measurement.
{"material": "amorphous Bi₆₈Nb₂₀Ti₁₂ oxide", "nominal_atomic_percent": {"Bi": 24.64, "Nb": 7.25, "O": 63.77, "Ti": 4.35}, "how_its_cells_were_made": "The learned potential PET-MAD-S 1.6 cooled 6 melts of about 100 atoms (starting temperature 3400 to 4200 K) at 75 to 92 K/ps, with its pressure corrected to DFT's, to 45% of their starting temperature, and then to 300 K in a few ps. VASP, in r²SCAN+rVV10 without spin, then relaxed each glass's atoms and volume at 0 K. Springs kept the hot anions from pairing. So fast a quench leaves more disorder than a real glass has, and the composition may really crystallise or unmix.", "cell": "Number 1 of 5. One cell's values scatter about the glass's.", "atoms_in_the_cell": {"Bi": 25, "Nb": 7, "O": 63, "Ti": 4}, "structure": {"method": "A learned potential's quench, last relaxed in r²SCAN+rVV10 by our DFT code.", "cubic_cell_side_angstrom": 11.692, "positions_angstrom": {"Bi": [[9.1, 3.23, 8.4], [3.37, 2.92, 6.89], [4.38, 9.94, 6.93], [9.46, 0.6, 11.05], [0.32, 2.12, 2.11], [1.31, 0.73, 8.9], [3.53, 6.89, 1.33], [6.3, 4.48, 3.84], [9.36, 11.51, 7.82], [7.19, 6.71, 0.51], [6.01, 1.16, 8.93], [10.74, 10.59, 1.9], [11.35, 6.07, 1.16], [6.32, 10.1, 10.9], [3.17, 10.07, 2.72], [9.24, 2.05, 4.48], [0.7, 0.52, 5.08], [0.86, 5.68, 9.12], [0.62, 8.13, 4.03], [6.78, 0.66, 1.74], [8.48, 10.17, 4.76], [4.25, 6.5, 7.4], [11.22, 4.47, 5.77], [5.32, 4.28, 10.48], [3.63, 2.35, 2.76]], "Nb": [[6.04, 0.83, 5.19], [2.94, 9.94, 10.61], [7.5, 8.23, 8.35], [8.14, 6.72, 5.35], [8.58, 3.87, 1.1], [2.54, 5.0, 4.3], [11.21, 8.77, 10.03]], "O": [[7.91, 8.11, 4.14], [7.34, 10.09, 9.0], [0.01, 10.18, 8.69], [9.38, 5.66, 0.65], [4.86, 0.58, 3.8], [6.9, 2.46, 5.1], [9.47, 3.22, 6.36], [8.74, 9.04, 6.7], [2.69, 8.07, 3.33], [10.45, 9.82, 11.28], [1.76, 4.26, 5.91], [2.44, 1.84, 0.92], [4.94, 2.49, 11.56], [11.51, 2.52, 4.76], [4.11, 5.66, 3.14], [4.87, 1.14, 6.66], [9.69, 8.25, 8.9], [2.02, 11.53, 10.93], [7.12, 0.48, 10.77], [10.13, 6.93, 5.68], [1.86, 1.46, 6.82], [4.49, 11.41, 11.42], [7.09, 7.48, 9.94], [5.86, 8.32, 7.43], [11.32, 0.54, 0.66], [3.42, 6.48, 5.43], [11.19, 7.82, 2.22], [7.24, 4.75, 11.22], [9.13, 2.68, 11.41], [1.57, 8.71, 10.17], [4.65, 9.07, 4.95], [3.09, 1.88, 9.52], [5.03, 7.99, 2.39], [3.11, 8.24, 7.62], [8.68, 11.57, 1.22], [11.34, 7.11, 10.99], [6.28, 3.21, 8.91], [7.54, 0.27, 3.71], [1.05, 10.16, 2.95], [2.11, 3.88, 2.81], [5.11, 6.34, 0.11], [7.85, 1.34, 7.91], [4.6, 9.45, 9.79], [7.89, 6.58, 7.25], [2.55, 10.65, 8.55], [9.66, 0.29, 5.78], [2.18, 10.08, 6.07], [6.84, 10.9, 5.93], [3.9, 3.4, 4.81], [7.36, 2.64, 2.04], [11.28, 4.48, 7.96], [6.07, 6.42, 4.97], [0.37, 7.49, 8.02], [3.1, 9.17, 0.71], [11.46, 9.33, 6.3], [2.75, 5.32, 8.35], [8.31, 5.05, 4.6], [10.0, 3.59, 2.24], [0.97, 5.94, 3.88], [10.86, 0.59, 3.28], [7.25, 5.2, 2.08], [2.0, 1.14, 3.45], [10.42, 1.56, 8.64]], "Ti": [[4.67, 7.47, 4.16], [3.5, 1.31, 11.24], [10.42, 8.13, 7.04], [1.45, 9.33, 7.53]]}}, "density": {"method": "The volume that VASP's r²SCAN+rVV10 gave after the learned potential's quench.", "known_error": "It was 4% from the measured density (root mean square) in 45 oxide glasses and dense films.", "g_per_cm3": 7.35}, "thermal_conductivity": {"method": "Calculated by the harmonic theory of Allen and Feldman, in r²SCAN+rVV10 without spin, by our plane-wave PAW DFT code. That relaxed the cell's atoms again at its volume, to 0.003 eV/Å, and found its force constants by perturbation theory, at 500 eV and Γ. They were interpolated to 4×4×4 wavevectors, with the long-ranged forces of the Born charges. A mode's diffusivity sums its couplings to the others by the heat flux, and we gave that sum's delta function a Gaussian's standard deviation of 0.91 meV, which is four spacings of the lower half of the modes. The modes have Bose–Einstein statistics, and the structure is frozen at every temperature. Anharmonicity, the long free paths of sound waves, any electrons' heat and a film's interfaces are left out.", "known_error": "It usually reads low, and it failed its check on films. For about 55 bulk oxide glasses at room temperature, it gave a median 0.8 of the measured value, and 0.65 to 1.1 for eight in ten. About a quarter of those were measured as diffusivities, which we multiplied by our own heat capacities. For 19 oxide and nitride films the median was 0.8 too, but that range was 0.5 to 1.6, and it predicted the changes between one laboratory's films no better than assuming none. In–Zn and In–Ga–Zn oxides read 0.45 to 0.75, and no oxide of Hf or Zr could be checked. Other temperatures are nearly unchecked, and the cold values can be much lower still, as Si₃N₄'s was at 100 K.", "at_300_k_w_per_m_k": 0.534, "along_x_y_and_z_at_300_k_w_per_m_k": [0.585, 0.499, 0.518], "by_temperature_w_per_m_k": {"100 K": 0.28, "150 K": 0.374, "200 K": 0.445, "250 K": 0.497, "300 K": 0.534, "400 K": 0.58, "500 K": 0.606, "600 K": 0.621}}, "dielectric_response": {"method": "Perturbation theory in r²SCAN+rVV10 by our DFT code, on a shifted 2×2×2 mesh, with the ions' part from the harmonic modes at Γ. One soft mode can dominate that part in a cell.", "known_error": "These weren't themselves checked against measurements. In 356 oxide cells both constants were a median 2% above those of a method in VASP, whose static constant erred by about 25% against measured oxides. That one was 1.6 to 1.8 times too high for five of nine films with much La or Zr, and only 0.4 to 0.6 of the four highest measured constants, those of Nb₂O₅, SrTa₂O₆, LaLuO₃ and a bismuth borate.", "electronic_dielectric_constant": 5.12, "static_dielectric_constant": 30.3, "mean_born_charges_e": {"Bi": 4.12, "Nb": 6.05, "O": -2.59, "Ti": 4.51}}, "notes_on_the_results": {"remarks": ["One melt gave no relaxation. The relaxation stalled."]}, "run_times": ["r²SCAN+rVV10 relaxation, perturbation theory with a field and Allen–Feldman sums in our DFT code (99 atoms): 758 s on 16 vCPUs (AMD EPYC)."]}